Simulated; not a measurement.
{"title": "A matched pair for the selective deposition of Mo: Mo(PhEt)₂, with pyridine as the inhibitor, on TiN(100) and on Al₂O₃", "precursor": "Mo(PhEt)₂ [bis(ethylbenzene)molybdenum]", "inhibitor": "pyridine", "co-reactant": "H₂ [hydrogen]", "series": ["Selective deposition: each precursor, after pyridine, on two surfaces. The first is bare TiN(100), and the second is amorphous Al₂O₃ with 7.2 OH per nm²", "Selective deposition: Mo(PhEt)₂ [bis(ethylbenzene)molybdenum], after each inhibitor, on two surfaces. The first is bare TiN(100), and the second is amorphous Al₂O₃ with 7.2 OH per nm²"], "method": "Plane-wave PAW DFT, on periodic slabs. Learned potentials quenched any glass and proposed the poses and paths, and r²SCAN+rVV10 refined the lowest, so it gives the structures, bond lengths and charges. The other functionals' energies are single points on those structures, with hybrids only where the slab has a gap. A lower pose or path may exist, and only a few sorts of first reaction were searched. On a layer those were up to three sorts at what is left of the surface, and one attack on the inhibitor.", "known_errors": "Such calculations failed our test of whether they predict a measured selectivity. A kinetic rule, which we fixed beforehand, turned their energies into a call of growth on one surface, on the other, or with no selectivity. It was right for 22 of 50 published cases (44%), where always saying “no selectivity” is right for 25. Of the 25 selective cases it got 6 and had 3 backwards, and it called 9 of the other 25 selective. Where all the functionals agreed it was right for 19 of 38. On 24 further cases it got 11, as does that same guess. This tests the slabs, the energies and that rule together, and says nothing of any one energy's accuracy. The simpler comparisons of rates that are given here weren't tested themselves, and neither they nor the methods' agreement should be read as a forecast of whether or where a film grows. Each surface is one small, ideal patch, which is taken to stay as it is. A rate is that of the most reactive site that was found, however scarce, so a face with few such sites can seem as reactive as one with many. Steps, grain boundaries, dirt, later reactions, the precursor's decomposition in the gas and the growth of nuclei are left out, so a ratio of first steps' rates isn't a film's selectivity. This method's transition states missed our check against measurements: r²SCAN+rVV10 put 18 of 19, mostly of small molecules on silicon and metals, lower against the gas than experiments do, and was off by 0.38 eV on average (76% of their mean size, or 3.7 decades in a rate at 250 °C), and rev-vdW-DF2 by 0.30 eV (59%). A second check judged r²SCAN+rVV10's mean errors by pass marks that we fixed beforehand. Its measurements are mostly of small molecules, and its desorptions mostly of weakly bound ones, near 200 K. The 55 free-energy barriers to desorption from metals were 22% off, mostly too high, which passes, but is no better than guessing one value for all (rev-vdW-DF2 was 30% off, mostly too low, and misses). Without Au and Ag r²SCAN+rVV10's error is 32%, which would miss. The 31 on bare oxides and graphite were 18% off, which passes (rev-vdW-DF2 was 29% off, and misses). The 20 prefactors of desorption were 1.5 decades off, mostly too high, which only just passes, but is no better than guessing one value for all. The 16 free-energy barriers to a first reaction on metals were 26% off, mostly too low, which misses (rev-vdW-DF2 was 26% off, mostly too low, and misses). The 14 free-energy barriers to a layer's decomposition on metals were 51% off, mostly too high, which misses, and is no better than guessing one value for all (rev-vdW-DF2 was 50% off, and misses). The worst was four times too high, in a perfect layer that left its fragments no free site, and 3 more layers gave no value. The 10 chances that a precursor reacts at a collision were 4.2 decades off, too high in 8, which misses, and is no better than guessing one value for all (rev-vdW-DF2 was 4.0 decades off, too high in 8, and misses). About half of those references are our estimates from the dose that saturates a face, whereas the calculation is for its best site. The 12 chances that H₂ or CH₄ reacts at a collision with a metal were 1.6 decades off, too high in 12, which passes (rev-vdW-DF2 was 1.0 decades off, too high in 10, and passes). The 43 full layers' densities were 27% off, which misses. On metals the outcome was right for 42 of 43 molecules that react on heating, and 18 of 27 that leave whole, which misses. Another 5 of its slowest cases hadn't ended. No rate was checked for a precursor of Mo, Ru or Hf, on a native oxide, or for any precursor on a layer. The Al₂O₃ slab isn't in its lowest form. The values here count from the slab as it was prepared, unless they say otherwise.", "definitions": "Energies are electronic ones, in eV, with no zero-point term. A binding energy, a top and a reaction energy count from the surface and the molecule apart, and are negative where they lie lower. A reaction's top is its highest saddle, or what stands in for one, and its products may lie higher still. Its barrier is that top above the whole molecule's bound state, as it's given. No barrier was searched between that state and the gas or a path's start, so the desorption barrier is taken as the binding's size. A reaction's values are those of the site where its path was followed, and its product may lie lower at another. A table of the fastest reaction's rates takes each method's own fastest at each temperature. But on a layer each reaction's way in from the gas was followed too, and gives the top where it's the harder step. A layer's loss counts from the intact layer, with any co-reactant apart. It's that of one of the better-held molecules, so a weaker one may go sooner, and the last ones later. A method that has no value for it is given r²SCAN+rVV10's in the fates. Those and the uptakes are a freshly dosed layer's, before any co-reactant. A star marks what is bound to the surface, and ·H a molecule or ligand that has taken up a hydrogen.", "rates": {"about": "Rates are by transition-state theory, from each named method's energies on r²SCAN+rVV10's structures, with a value for each temperature. The spread is the range of the methods' logarithms. rev-vdW-DF2 and optB88-vdW are close kin, so their agreement shows little. Gases are ideal, with their translation, rigid rotation, symmetry number and spin. Calculated vibrations are r²SCAN+rVV10's harmonic ones, of the whole molecule and of the surface's light atoms that it engages. A small imaginary one counts as real, and any under 50 cm⁻¹ is raised to that. Estimated vibrations come from a rule of ours, which turns a gas's rigid motions into soft vibrations and is fitted to calculated ones, so their prefactors are only typical ones. On 919 calculated states, most of them outside that fit, it misses the free energy's thermal part by 12% on average (about 13-fold in a rate at 280 °C), and by far more with bulky ligands, so it's shifted to match a like calculated state where there is one. For a bulky precursor that is bonded or reacting on an insulator's layer, that shift instead comes from fits of ours to how tightly its structure is held, made on about 4,000 calculated states. With each face left out in turn, they miss those states' thermal part by 5% on average (about threefold in a rate at 250 °C). They're less sure in the most crowded states, and at a top that is no saddle. On a conductor's layer the same fits are used, and are less sure, since they were made on insulators. They're corrected there by half of their mean miss on the clean face, for that precursor or else for others. Every site is taken to cover 0.2 nm², to match the calculated one, to ignore its neighbours and to trap each molecule that strikes it while it's empty. Desorption follows from that by detailed balance. “At once” marks a constant over kT/h, about 10¹³ s⁻¹, where this theory fails and no spread is given. A reaction's rate is how fast an unreacted site is converted for good, if that were its only reaction. A product can fall back until its by-product leaves, or until a further step uses it up, which is assumed to take a second. Only the time that a site spends unreacted is counted, so a rate can exceed that step's. A layer's group that leaves as a molecule counts as lost only once it's in the gas. An H atom that splits off an arriving molecule on a metal is assumed not to return. The rate includes the wait for a molecule, so it can't exceed the collisions, and methods that all reach that limit may still differ on the barrier. Tunnelling, other conformers and a weakly bound molecule's free gliding are left out, so the spread isn't the whole error. These are single steps on an ideal face, and not rates of growth.", "celsius": [150, 250, 350], "pressures_Pa": {"precursor": 10, "inhibitor": 100, "co-reactant": 100}}, "surfaces": {"TiN(100)": {"is": "bare TiN(100)", "work_function_eV": {"r²SCAN+rVV10": 2.79}}, "Al₂O₃": {"is": "amorphous Al₂O₃ with 7.2 OH per nm²", "note": "This is one patch of 1.1 nm² of one glass, whose sites differ from each other and from other patches'.", "slab's_band_edges_from_the_vacuum_eV": {"r²SCAN+rVV10": {"highest_filled": -6.72, "lowest_empty": -2.13}, "HSE06-D3(BJ)": {"highest_filled": -7.6, "lowest_empty": -1.92}}}}, "precursor_on_the_clean_surfaces": {"Al₂O₃": {"cell": "2.22 nm², 222 atoms before the gas, 1×1 k-points and 540 eV", "whole_molecule": {"held_by": "no bond or hydrogen bond, going by distances", "shortest_distances_Å": {"its H to the face's Al": 2.77}, "bader_charge_of_the_bound_molecule_e": 0.02, "binding_energy_eV": {"r²SCAN+rVV10": -1.14, "rev-vdW-DF2": -0.96, "optB88-vdW": -1.32, "HSE06-D3(BJ)": -1.27, "spread": "0.36 eV (32%)"}, "vibrations": "calculated", "desorption": {"log10_prefactor_per_second_at_250_C": 18.2, "log10_rate_constant_per_second": {"r²SCAN+rVV10": [6.0, 8.3, 9.9], "rev-vdW-DF2": [8.1, 10.0, 11.3], "optB88-vdW": [3.8, 6.6, 8.4], "HSE06-D3(BJ)": [4.4, 7.1, 8.8], "spread": [4.3, 3.4, 2.9]}}}, "fastest_reaction_by_r²SCAN+rVV10_at_250_C": {"equation": "O–H* + Mo(PhEt)₂ → O–Mo(PhEt)(PhEt·H)*", "doubts": ["Some of these results are doubtful; see the notes after them."], "sort": "addition of the face's O–H to its PhEt ligand and its Mo", "lengths_at_its_top_Å": {"O–H, parting": 1.27, "H–C, forming": 1.35, "Mo–O, forming": 2.02}, "bader_charge_of_the_gas's_atoms_at_its_end_e": 0.69, "barrier_eV": {"r²SCAN+rVV10": 1.41, "rev-vdW-DF2": 1.42, "optB88-vdW": 1.35, "HSE06-D3(BJ)": 1.63, "spread": "0.28 eV (20%)"}, "top_eV": {"r²SCAN+rVV10": 0.27, "rev-vdW-DF2": 0.46, "optB88-vdW": 0.03, "HSE06-D3(BJ)": 0.36, "spread": "0.43 eV (159%)"}, "vibrations": "calculated", "log10_prefactor_per_second_at_250_C": 12.0, "notes_on_the_results": {"doubts": ["By r²SCAN+rVV10 at 250 °C its product mostly falls back, so its rate rests on the assumed further step, and would be higher if that is quicker.", "Its reaction energy is that of a lower form of the product, to which no way was calculated."]}}, "log10_rate_of_the_fastest_reaction_per_site_per_second": {"r²SCAN+rVV10": [-5.7, -7.6, -8.9], "rev-vdW-DF2": [-8.6, -10.0, -11.0], "optB88-vdW": [-3.4, -5.2, -7.0], "HSE06-D3(BJ)": [-6.7, -8.0, -9.3], "spread": [5.2, 4.8, 4.0]}, "other_reactions": [{"equation": "Mo(PhEt)₂ → Mo(PhEt)* + PhEt", "doubts": ["Some of these results are doubtful; see the notes after them."], "notes_on_the_results": {"doubts": ["Its saddle is very loose, or another motion's."]}}]}}, "inhibitor_on_the_clean_surfaces": {"TiN(100)": {"cell": "1.16 nm², 104 atoms before the gas, 3×3 k-points and 510 eV", "whole_molecule": {"held_by": "1 bond between its N and the face's Ti and 1 bond between its C and the face's Ti", "shortest_distances_Å": {"its N to the face's Ti": 2.06, "its C to the face's Ti": 2.26}, "its_most_stretched_bond": "C–C, by 6%", "bader_charge_of_the_bound_molecule_e": -1.06, "binding_energy_eV": {"r²SCAN+rVV10": -1.34, "rev-vdW-DF2": -0.94, "optB88-vdW": -1.07, "spread": "0.40 eV (30%)"}, "vibrations": "calculated", "desorption": {"log10_prefactor_per_second_at_250_C": 18.2, "log10_rate_constant_per_second": {"r²SCAN+rVV10": [2.6, 5.6, 7.6], "rev-vdW-DF2": [7.4, 9.5, 10.9], "optB88-vdW": [5.8, 8.2, 9.8], "spread": [4.8, 3.9, 3.3]}}}, "fastest_reaction_by_r²SCAN+rVV10_at_250_C": {"equation": "pyridine → C₅H₄N* + H*, by C–H scission, on the face's metal atoms", "doubts": ["Some of these results are doubtful; see the notes after them."], "sort": "scission of one of its C–H bonds on the face's metal atoms", "lengths_at_its_top_Å": {"C–H, parting": 1.75}, "bader_charge_of_the_gas's_atoms_at_its_end_e": -1.12, "barrier_eV": {"r²SCAN+rVV10": 1.31, "rev-vdW-DF2": 1.15, "optB88-vdW": 1.15, "spread": "0.16 eV (12%)"}, "top_eV": {"r²SCAN+rVV10": -0.03, "optB88-vdW": 0.08}, "reaction_energy_eV": {"r²SCAN+rVV10": -0.69, "rev-vdW-DF2": -0.35, "optB88-vdW": -0.56, "spread": "0.34 eV (49%)"}, "vibrations": "calculated", "log10_prefactor_per_second_at_250_C": 14.2, "notes_on_the_results": {"doubts": ["By r²SCAN+rVV10 at 250 °C its H could return within a second, so its rate holds only if that H is carried off."]}}, "log10_rate_of_the_fastest_reaction_per_site_per_second": {"r²SCAN+rVV10": [-0.3, 2.1, 2.1], "rev-vdW-DF2": [-0.3, 0.0, 0.2], "optB88-vdW": [1.2, 1.3, 1.3], "spread": [1.5, 2.1, 1.9]}, "other_reactions": [{"equation": "pyridine → C₅H₄N* + H*, by C–H scission, with the H going to the face's N", "r²SCAN+rVV10": {"reaction_energy_eV": -0.17}, "notes_on_the_results": {"doubts": ["At 250 °C its product mostly falls back."]}}]}, "Al₂O₃": {"cell": "1.11 nm², 111 atoms before the gas, 1×1 k-points and 540 eV", "doubts": ["Some of these results are doubtful; see the notes after them."], "whole_molecule": {"held_by": "1 bond between its N and the face's Al", "shortest_distances_Å": {"its N to the face's Al": 2.04}, "bader_charge_of_the_bound_molecule_e": 0.01, "binding_energy_eV": {"r²SCAN+rVV10": -1.47, "rev-vdW-DF2": -1.34, "optB88-vdW": -1.48, "HSE06-D3(BJ)": -1.47, "ωB97M-V": -1.49, "spread": "0.15 eV (10%)"}, "vibrations": "calculated", "desorption": {"log10_prefactor_per_second_at_250_C": 17.1, "log10_rate_constant_per_second": {"r²SCAN+rVV10": [1.3, 4.3, 6.3], "rev-vdW-DF2": [2.8, 5.6, 7.4], "optB88-vdW": [1.1, 4.2, 6.3], "HSE06-D3(BJ)": [1.3, 4.3, 6.4], "ωB97M-V": [1.0, 4.1, 6.2], "spread": [1.8, 1.5, 1.2]}}}, "reactions": "None was found, of the sorts that are searched.", "notes_on_the_results": {"doubts": ["One of the face's protons moved to, or well towards, another atom under the bound molecule. The binding includes that, and no barrier to it was searched for."]}}}, "inhibitor_layers": {"TiN(100)": {"form": "a layer of C₅H₄N from pyridine, held by C–Ti and N–Ti bonds (pyridine → C₅H₄N* + ½ H₂)", "doubts": ["Some of these results are doubtful; see the notes after them."], "molecules_in_the_cell": 8, "molecules_per_nm2": 4.5, "height_Å": 5.4, "bonds_to_the_face": {"C–Ti": {"for_each_molecule": 1.0, "mean_Å": 2.22}, "N–Ti": {"for_each_molecule": 1.0, "mean_Å": 2.19}}, "share_of_the_face_hidden_from_above": 0.89, "widest_opening_from_above_Å": 1.6, "widest_opening_with_one_missing_Å": 2.1, "energy_of_adding_the_first_eV": {"r²SCAN+rVV10": -0.8, "rev-vdW-DF2": -0.61, "optB88-vdW": -0.74, "spread": "0.19 eV (24%)"}, "loss_by_H₂": {"equation": "C₅H₄N* + H₂ → pyridine + H*", "top_eV": {"r²SCAN+rVV10": 0.47, "rev-vdW-DF2": 0.5, "optB88-vdW": 0.54, "spread": "0.07 eV (15%)"}, "reaction_energy_with_the_by_product_in_the_gas_eV": {"r²SCAN+rVV10": 0.79, "rev-vdW-DF2": 0.69, "optB88-vdW": 0.88, "spread": "0.19 eV (24%)"}, "vibrations": "calculated", "log10_rate_per_molecule_per_second": {"r²SCAN+rVV10": [-2.2, -1.1, -0.3], "rev-vdW-DF2": [-2.5, -1.3, -0.6], "optB88-vdW": [-3.0, -1.7, -0.9], "spread": [0.8, 0.6, 0.6]}}, "notes_on_the_results": {"doubts": ["The program warned of the cell with 1 molecule (density in vacuum).", "The program warned of the cell with 2 molecules (density in vacuum).", "The program warned of the cell with 3 molecules (density in vacuum).", "The program warned of the cell with 4 molecules (density in vacuum).", "The program warned of the cell with 5 molecules (density in vacuum).", "The program warned of the cell with 6 molecules (density in vacuum).", "The program warned of the cell with 7 molecules (density in vacuum).", "The program warned of the cell with 8 molecules (density in vacuum).", "The program warned of the cell with 9 molecules (density in vacuum).", "The program warned of the layer with a hole (density in vacuum)."]}}, "Al₂O₃": {"form": "a layer of whole pyridine molecules (pyridine → pyridine*)", "doubts": ["Some of these results are doubtful; see the notes after them."], "molecules_in_the_cell": 1, "molecules_per_nm2": 0.9, "height_Å": 4.3, "bonds_to_the_face": {"N–Al": {"for_each_molecule": 1.0, "mean_Å": 2.04}}, "share_of_the_face_hidden_from_above": 0.2, "widest_opening_from_above_Å": 8.3, "face's_protons_left_in_the_cell": {"O–H": 8}, "energy_of_adding_the_first_eV": {"r²SCAN+rVV10": -1.46, "rev-vdW-DF2": -1.35, "optB88-vdW": -1.49, "HSE06-D3(BJ)": -1.44, "ωB97M-V": -1.48, "spread": "0.14 eV (10%)"}, "notes_on_the_results": {"doubts": ["The layer that we call full hides 20% of the face, not counting the face's own groups, and has an opening 8.3 Å wide. One more molecule can be added, and only our criterion on its energy stops the layer there."]}}}, "precursor_on_a_full_layer": {"TiN(100)": {"cell": "1.78 nm², with 240 atoms in the slab and its layer, 2×2 k-points and a cutoff of 510 eV", "not_searched": ["The clean face's reaction Mo(PhEt)₂ → C₁₆H₁₉Mo* + H*, by C–H scission, with the H going to the face's N wasn't searched here."], "whole_molecule": {"held_by": "no bond or hydrogen bond, going by distances", "shortest_distances_Å": {"its C to an inhibitor's H": 2.64}, "height_of_its_Mo_above_the_undisturbed_layer's_highest_heavy_atom_Å": 3.7, "bader_charge_of_the_bound_molecule_e": 0.01, "binding_energy_eV": {"r²SCAN+rVV10": -0.7, "rev-vdW-DF2": -0.59, "optB88-vdW": -0.88, "spread": "0.29 eV (41%)"}, "vibrations": "estimated", "desorption": {"log10_prefactor_per_second_at_250_C": 18.4, "log10_rate_constant_per_second": {"r²SCAN+rVV10": [11.4, 12.8, "at once"], "rev-vdW-DF2": [12.7, "at once", "at once"], "optB88-vdW": [9.3, 11.1, 12.3], "spread": [3.4, null, null]}}}, "fastest_reaction_by_r²SCAN+rVV10_at_250_C": {"equation": "Mo(PhEt)₂ → C₁₆H₁₉Mo* + H*, by C–H scission, with the H going to an inhibitor's C", "doubts": ["Some of these results are doubtful; see the notes after them."], "sort": "scission of one of its C–H bonds at an inhibitor's C", "lengths_at_its_top_Å": {"C–H, parting": 1.8}, "barrier_eV": {"r²SCAN+rVV10": 2.67, "rev-vdW-DF2": 2.67, "optB88-vdW": 2.67, "spread": "0.00 eV (0%)"}, "reaction_energy_eV": {"r²SCAN+rVV10": 0.23, "rev-vdW-DF2": 0.46, "optB88-vdW": 0.08, "spread": "0.38 eV (165%)"}, "vibrations": "estimated", "log10_prefactor_per_second_at_250_C": 11.5, "notes_on_the_results": {"doubts": ["The search moved inhibitors by up to 1.5 Å across the face, and the energies include that. No barrier to those moves was calculated, so the layer may block more than this shows.", "Other bonds changed too, or an inhibitor was pushed up, and the energies include that."]}}, "log10_rate_of_the_fastest_reaction_per_site_per_second": {"r²SCAN+rVV10": [-26.1, -21.7, -18.8], "rev-vdW-DF2": [-27.4, -22.8, -19.9], "optB88-vdW": [-24.0, -20.0, -17.3], "spread": [3.4, 2.8, 2.6]}}, "Al₂O₃": "It wasn't calculated, since this layer isn't shown to stay at any of these temperatures, by any of the methods."}, "precursor_on_a_layer_with_one_molecule_missing": {"TiN(100)": {"cell": "1.78 nm², with 230 atoms in the slab and its layer, 2×2 k-points and a cutoff of 510 eV", "not_searched": ["The clean face's reaction Mo(PhEt)₂ → C₁₆H₁₉Mo* + H*, by C–H scission, with the H going to the face's N wasn't searched here."], "whole_molecule": {"held_by": "no bond or hydrogen bond, going by distances", "shortest_distances_Å": {"its H to an inhibitor's H": 2.2}, "height_of_its_Mo_above_the_undisturbed_layer's_highest_heavy_atom_Å": 3.6, "bader_charge_of_the_bound_molecule_e": 0.0, "binding_energy_eV": {"r²SCAN+rVV10": -0.67, "rev-vdW-DF2": -0.58, "optB88-vdW": -0.89, "spread": "0.31 eV (46%)"}, "vibrations": "estimated", "desorption": {"log10_rate_constant_per_second": {"r²SCAN+rVV10": [11.8, "at once", "at once"], "rev-vdW-DF2": [12.9, "at once", "at once"], "optB88-vdW": [9.2, 11.0, 12.1], "spread": [3.7, null, null]}}}, "fastest_reaction_by_r²SCAN+rVV10_at_250_C": {"equation": "Mo(PhEt)₂ → C₁₆H₁₉Mo* + H*, by C–H scission, with the H going to an inhibitor's C", "doubts": ["Some of these results are doubtful; see the notes after them."], "sort": "scission of one of its C–H bonds at an inhibitor's C", "lengths_at_its_top_Å": {"C–H, parting": 1.6}, "barrier_eV": {"r²SCAN+rVV10": 2.14, "rev-vdW-DF2": 2.14, "optB88-vdW": 2.18, "spread": "0.04 eV (2%)"}, "reaction_energy_eV": {"r²SCAN+rVV10": -0.03, "rev-vdW-DF2": 0.2, "optB88-vdW": -0.19, "spread": "0.39 eV"}, "vibrations": "estimated", "log10_prefactor_per_second_at_250_C": 12.2, "notes_on_the_results": {"doubts": ["Its saddle wasn't followed down to the reactants and the products.", "Other bonds changed too, or an inhibitor was pushed up, and the energies include that."]}}, "log10_rate_of_the_fastest_reaction_per_site_per_second": {"r²SCAN+rVV10": [-19.1, -16.1, -15.4], "rev-vdW-DF2": [-20.3, -17.7, -17.3], "optB88-vdW": [-17.0, -14.4, -14.1], "spread": [3.3, 3.3, 3.2]}}, "Al₂O₃": "It wasn't calculated, since this layer isn't shown to stay at any of these temperatures, by any of the methods."}, "run_times": {"about": "Measured hours of all the calculations that this pair draws on, most of which other records share. A card is a GPU.", "programs": ["dft", "dft", "PET-MAD-S 1.6.0", "dft-python", "simple-dftd3 1.7"], "r²SCAN+rVV10": {"core_hours": 1863.34}, "rev-vdW-DF2": {"core_hours": 155.81}, "optB88-vdW": {"core_hours": 201.46}, "HSE06-D3(BJ)": {"core_hours": 0.1, "card_hours": 0.12}, "ωB97M-V": {"core_hours": 0.21, "card_hours": 0.07}, "searches, and other runs": {"core_hours": 812.13, "card_hours": 0.32}}}